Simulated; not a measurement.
{"formula": "WS2", "space_group": "P6_3/mmc", "property": "point defect", "of": {"defect": "S vacancy"}, "method": {"name": "r²SCAN+rVV10 supercell at one k-point, searched from several starting structures in PBEsol, corrected for its size, and set against HSE06's band edges", "program": "VASP 6.6.1, with our DFT code for the band edges and the permittivity, our DFT code for the search for higher spins, and pydefect 0.10.1 for the correction", "known_error": "Seven anion vacancies' levels were 0.6 eV from measured ones on average; formation energies were 0.5 eV off for Schottky and Frenkel pairs, nearly all in halides, and a like calculation of neutral oxygen vacancies was 0.8 eV off."}, "notes": ["Charges from +2 to −2 were calculated, in a supercell of 54 atoms whose images lie 9.5 Å apart. There, at one mean-value k-point, away from Γ, VASP relaxed nine defect structures with PBEsol, and then, with r²SCAN+rVV10, the best at each charge that the defect held. A relaxation stops, often at its first step in the second functional, once it is predicted to gain under 4 meV more in the first or 8 meV in the second, and that gain is counted. One that runs out of steps may have up to 50 meV left. The size correction (after Kumagai and Oba) uses a static permittivity of 5.2 to 13.2 by axis.", "The remaining notes are on the crystal's structure and ground state.", "A crystal with this formula and space group has been made, but this one began from another, predicted structure, and needn't have the same arrangement of atoms.", "The gap in r²SCAN+rVV10 is typically 20 to 30% too narrow, by our tests."], "values": {"host_band_gap_eV": 1.66, "stable_charges": [0, -1], "transition_levels": [{"charges": "0/-1", "above_valence_band_eV": 1.23, "below_conduction_band_eV": 0.43}], "formation_energy_with_fermi_level_at_valence_band_top_eV": {"0": 1.92, "-1": 3.16, "-2": 4.97}, "formation_energy_with_fermi_level_in_mid_gap_eV": 1.92, "growth_for_these_energies": {"favours_the_defect": "most", "chemical_potentials_from_elements_at_0_K_eV": {"S": -1.37}, "in_equilibrium_with": ["elemental W"]}, "opposite_growth": {"chemical_potentials_from_elements_at_0_K_eV": {"S": 0.0}, "in_equilibrium_with": ["elemental S"], "adds_to_formation_energy_eV": 1.37}, "unpaired_electrons": {"0": 0, "-1": 1}, "capture_of_a_carrier": {"charge_before": -1, "captures": "hole", "zero_phonon_line_eV": 1.23, "relaxation_energy_eV": 0.11, "mean_phonon_energy_meV": 23, "huang_rhys_factor": null, "classical_barrier_to_nonradiative_capture_eV": null, "emission_peak_if_radiative_eV": 1.13, "emission_width_at_300_K_eV": 0.18}}, "structure": {"cell": {"a": 3.173, "c": 12.623}, "sites": [["W", "2b", 0, 0, 0.25], ["S", "4f", "1/3", "2/3", 0.1263]], "relaxed_in": "r²SCAN+rVV10", "starting_structure": "a calculated one from the Open Quantum Materials Database"}, "ground_state": {"method": "r²SCAN+rVV10", "program": "our DFT code", "energy_above_hull_meV_per_atom": 6, "magnetic_order": "none"}, "notes_on_the_results": {"notes": ["Aligned by the mean electrostatic potential, HSE06's valence-band top lies 0.23 eV below r²SCAN+rVV10's, and its conduction-band bottom 0.19 eV above r²SCAN+rVV10's, whose gap is 1.23 eV with the supercell's settings. These values leave out spin–orbit coupling, which narrows the ground state's gap by 0.06 eV. Unless it is said below, a deep level stays put while those edges move, so its depth changes by that edge's shift.", "At a charge of 0, its 3 nearest W (at first 2.41 Å away) move about 0.05 Å inwards. At a charge of −1, with one unpaired electron and 72% of the atoms' spin on two W, its 3 nearest W (at first 2.41 Å away) move about 0.05 Å inwards.", "Where a closed shell's last filled and first empty orbitals lay close in energy and were at least partly localised, our DFT code relaxed it in r²SCAN+rVV10 both without spin and as a triplet. For the charge of −2, where they lay 0.25 eV apart, the triplet lies 0.05 eV higher than the closed shell. So the spin at −2 is unsure in r²SCAN+rVV10. No state with opposed spins and no net moment was sought.", "At a charge of −1 the defect can capture a hole from the valence-band top, which frees 1.23 eV. The atoms then move, by 1.9 amu^½ Å in mass-weighted distance, and give 0.11 eV to phonons, so the emission peaks at 1.13 eV. By the forces that set off that motion, the phonons' mean energy is 23 meV. That makes the band 0.12 eV wide at half its height in the cold, and 0.18 eV at 300 K. The classical barrier to capture and the Huang–Rhys factor are too sensitive to the small forces that were left on the initial structure to be given. Any error in HSE06's gap passes into these energies. Stiff modes rule the phonons' mean energy, so a Huang–Rhys factor made from it would be a lower bound. In our tests in GaN, this method's emission peaks were 0.15 to 0.9 eV too low.", "The remaining notes are on the crystal's structure and ground state.", "The crystal lies 6 meV per atom above another structure of this formula, a measured one (COD 9012191) in space group P6_3/mmc too but with its atoms arranged differently."]}, "run_times": {"this_property": ["Our DFT code, r²SCAN single point, 2 runs (6 atoms): 3 s (98 k-points) and 4 s (432 k-points) on 4 vCPUs (AMD EPYC).", "Our DFT code, r²SCAN single point with band energies, 4 runs (6 atoms): from 3 s (98 k-points, bands at 14 k-points) to 6 s (243 k-points, bands at 4 k-points) on 4 vCPUs (AMD EPYC), summing to 19 s.", "Our DFT code, HSE06 single point with band energies (6 atoms, 243 k-points, bands at 4 k-points): 52 s on 16 vCPUs (AMD EPYC).", "Our DFT code, r²SCAN DFPT Γ-point phonons, permittivity and Born charges with their ground state (6 atoms, 243 k-points, further k-points of its own for the field's response): 17 s on 16 vCPUs (AMD EPYC).", "pydefect, finite-size charge corrections, 11 runs: 2 to 4 s each on 4 vCPUs (AMD EPYC), summing to 28 s.", "Our DFT code, r²SCAN+rVV10 relaxation of a supercell's atoms, to compare its spins, 2 runs (53 atoms, 1 k-point): 2.1 min (1 step) and 14 min (spin-polarised, 4 steps) on 4 vCPUs (Intel Xeon).", "Its runs, timed or not, include those on the perfect crystal, and any on an element, but not those behind its hull of competing phases."]}}